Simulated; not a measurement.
{"formula": "HfCo4Al", "space_group": "F-43m", "property": "Bader charges", "method": {"name": "r²SCAN, with Bader's analysis of the density", "program": "our DFT code", "known_error": "In our tests on over 100 crystals, our DFT code's and VASP's mean charges of an element differed by 0.01 e in the median, and by about 0.3 e at most, in perchlorates, where our DFT code's match a calculation with all the electrons."}, "notes": ["A Bader charge is not an oxidation state: in a salt it's usually smaller, and in an alloy it also counts how the atoms share the space.", "Our own script averages the atoms' charges, and gives any maximum of the density on a bond between two like atoms of a non-metal or metalloid to those atoms.", "Electrons between the atoms, as in an electride, count as an atom's unless the density has a maximum there.", "The values leave out spin–orbit coupling.", "The remaining notes are on the crystal's structure and ground state.", "r²SCAN puts the magnetic metals Cr, Fe and Co too low in energy beside many of their compounds, so one that has been made can seem unstable, most of all where that element is among its competing phases.", "r²SCAN can give a metal moments that are too large, or that the real one lacks, and can choose the wrong order."], "values": {"mean_charges_e": {"Hf": 1.51, "Co": -0.65, "Al": 1.09}, "mean_basin_volumes_Å3": {"Hf": 13.1, "Co": 13.4, "Al": 10.0}}, "structure": {"cell": {"a": 6.753}, "sites": [["Hf", "4a", 0, 0, 0], ["Co", "16e", 0.6253, 0.6253, 0.6253], ["Al", "4c", 0.25, 0.25, 0.25]], "relaxed_in": "r²SCAN", "starting_structure": "a calculated one from the Alexandria database"}, "ground_state": {"method": "r²SCAN", "program": "our DFT code", "energy_above_hull_meV_per_atom": 89, "magnetic_order": "ferromagnetic"}, "run_times": {"this_property": ["Our DFT code, r²SCAN single point with Bader charges (6 atoms, 12×12×12 k-mesh, spin-polarised): 49 s on 4 vCPUs (AMD EPYC)."]}}